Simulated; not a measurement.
{"material": "amorphous B₀.₉Al₀.₁O₁.₅ on monolayer MoS₂", "family": "amorphous insulators on monolayer channels", "design": {"channel": "MoS2", "host": "B", "guest": "Al", "share": 0.1, "nitrogen": 0}, "what": "one periodic stack of amorphous B₀.₉Al₀.₁O₁.₅ and monolayer MoS₂, with two interfaces", "formula": "Al6Mo12B52H8O91S24", "method": "A stack is periodic, with one perfect trigonal prismatic sheet of 12 formula units between the two faces of a film of the insulator. The film was melted and quenched alone by the learned potential PET-MAD, with every mass set to 25 u, and four hydrogens on each face, which extra anions balance (two H₂O in an oxide). Restraints kept it within 21 Å, the anions apart, and each hydrogen on an anion near its face. That potential, with D3's dispersion, laid the sheet on the film and set the stack's height. Then r²SCAN+rVV10 relaxed its atoms for up to about eight steps at Γ, and r²SCAN at one other k-point lined up the sheet and the film's middle by the potentials at their atoms. The insulator's edges are medians over 6 cells of the glass alone, which PET-MAD quenched and r²SCAN relaxed. They are from PBE0 with 1/ε∞ of exact exchange, in one snapshot of PET-MAD's zero-point and 300 K vibrations. The sheet is cut from the 2H crystal, as r²SCAN+rVV10 relaxes that. Its edges are the free sheet's in HSE06, each moved as spin–orbit coupling moves r²SCAN's. The code is our DFT code, but for the crystal, the spin–orbit shifts and the glass's ε∞, which are VASP's.", "check_against_measurements": {"summary": "This method failed its check, against 20 barriers for holes by photoemission on MoS₂ and WS₂ of one or more layers. A change of insulator was 1.31 eV off (root mean square), where 0.5 was allowed and predicting no change gives 1.28. The values were 1.0 eV off, and the worst, one each of TiO₂ and ZnO, 2.5 eV. Three changes of channel on silica were 0.95 eV off, against 0.57. Six conduction edges by internal photoemission were from 0.4 eV too low to 1.4 eV too high. These figures are from before hydrogen was tethered to the anions in the melt. The channel's gap, which the barrier for electrons subtracts, is unchecked, as are the density, the permittivity and the bonds.", "properties": {}}, "caveats": ["The barriers rest on the dipoles of the film's faces, which the potential and the assumed amount of hydrogen set, and the standard errors leave that out. The potential feels no long-range field, and nothing keeps a film unpolarised. So a stack's barriers are for the film's middle, between faces whose own can differ by 2 eV. An insulator that is grown on a sheet may meet it quite differently, and its screening of the sheet's gap isn't included.", "A stack has a gap if r²SCAN gives it over 0.3 eV at its one k-point. The others are averaged in, and the mean is unsound if they are the majority.", "By our own rule, a cell is partly crystallised if its cations' strongest Bragg peak is over half a perfect crystal's. Glassy ones have 0.15 to 0.4 of it, and some lie between.", "The hybrid's gaps of these glasses can miss those of real films by about 2 eV either way. Silica's is 9.9 eV against a measured 8.9 (Afanas'ev and Stesmans, 2000).", "The quick quench leaves defects in some films, such as molecules of water, or silicon with under four anions."], "this_stack": {"electron_barrier_ev": 3.792, "hole_barrier_ev": 4.152, "r2scan_gap_at_one_k_point_ev": 2.12}, "mean_of_all_stacks": {"electron_barrier_ev": 3.479, "hole_barrier_ev": 4.465, "percent_with_a_gap": 100.0}, "partly_crystallised": false, "strongest_bragg_peak_of_the_cations": 0.182, "closest_pair_across_without_hydrogen": {"atoms": "S–O", "angstrom": 3.13}, "hydrogens_on_no_anion": 0, "oxygens_with_two_or_more_hydrogens": 0, "quench_ps": 13.8, "structure_from_learned_potential": {"lattice_angstrom": [[11.0, 0.0, 0.0], [-5.5, 9.526, 0.0], [0.0, 0.0, 28.376]], "sites_fractional": [["Mo", 0.1776, 0.6642, 0.0548], ["S", 0.8442, 0.3301, 0.0002], ["S", 0.8437, 0.3313, 0.1089], ["Mo", 0.3436, 0.9973, 0.0548], ["S", 0.0115, 0.6647, 0.0001], ["S", 0.01, 0.664, 0.1094], ["Mo", 0.1764, 0.1637, 0.0544], ["S", 0.8452, 0.8313, 0.9992], ["S", 0.8429, 0.8303, 0.1089], ["Mo", 0.3438, 0.4968, 0.0537], ["S", 0.0106, 0.164, 0.9996], ["S", 0.01, 0.1631, 0.1093], ["Mo", 0.5111, 0.8307, 0.0541], ["S", 0.176, 0.4968, 0.9999], ["S", 0.1783, 0.4973, 0.1093], ["Mo", 0.5101, 0.3301, 0.0537], ["S", 0.1773, 0.9977, 0.0001], ["S", 0.1769, 0.9981, 0.1096], ["Mo", 0.6778, 0.6637, 0.0534], ["S", 0.3427, 0.3294, 0.999], ["S", 0.3438, 0.3314, 0.1084], ["Mo", 0.8444, 0.9973, 0.054], ["S", 0.5105, 0.6642, 0.9987], ["S", 0.5114, 0.6634, 0.1078], ["Mo", 0.6769, 0.1633, 0.0542], ["S", 0.344, 0.8312, 0.0003], ["S", 0.3451, 0.8311, 0.1096], ["Mo", 0.8437, 0.4972, 0.0541], ["S", 0.5097, 0.1625, 0.9995], ["S", 0.5109, 0.1651, 0.1092], ["Mo", 0.0106, 0.8312, 0.0546], ["S", 0.6776, 0.4965, 0.9989], ["S", 0.6768, 0.4969, 0.1083], ["Mo", 0.0106, 0.3296, 0.0547], ["S", 0.6778, 0.9974, 0.9993], ["S", 0.6782, 0.9971, 0.1088], ["O", 0.3852, 0.2001, 0.509], ["B", 0.3904, 0.3207, 0.2541], ["B", 0.5051, 0.1512, 0.6491], ["O", 0.707, 0.3742, 0.2927], ["B", 0.5929, 0.699, 0.5086], ["B", 0.3278, 0.0936, 0.5414], ["O", 0.1973, 0.0498, 0.5597], ["O", 0.9131, 0.7409, 0.6912], ["O", 0.7389, 0.1837, 0.3531], ["B", 0.9266, 0.1478, 0.5078], ["B", 0.1159, 0.629, 0.4839], ["B", 0.492, 0.1952, 0.3858], ["B", 0.2927, 0.0972, 0.7373], ["O", 0.6037, 0.3049, 0.7347], ["B", 0.3055, 0.6806, 0.7904], ["B", 0.75, 0.6515, 0.2242], ["O", 0.2565, 0.9007, 0.9004], ["O", 0.0595, 0.796, 0.2355], ["Al", 0.0546, 0.9066, 0.695], ["O", 0.3066, 0.4919, 0.3088], ["B", 0.6464, 0.4024, 0.3298], ["O", 0.7963, 0.961, 0.4169], ["B", 0.2845, 0.017, 0.4268], ["B", 0.2031, 0.8644, 0.2441], ["O", 0.6266, 0.6109, 0.2023], ["O", 0.1975, 0.6649, 0.906], ["Al", 0.4432, 0.8262, 0.24], ["B", 0.3003, 0.4197, 0.6014], ["O", 0.9986, 0.2444, 0.4726], ["O", 0.0666, 0.449, 0.7364], ["O", 0.4425, 0.743, 0.8034], ["O", 0.7795, 0.6074, 0.4667], ["O", 0.9459, 0.7098, 0.5279], ["O", 0.8139, 0.2974, 0.736], ["O", 0.9533, 0.188, 0.5529], ["O", 0.972, 0.2108, 0.7354], ["O", 0.695, 0.9642, 0.6625], ["B", 0.5969, 0.6326, 0.7253], ["O", 0.9892, 0.598, 0.464], ["O", 0.945, 0.5054, 0.2684], ["O", 0.0362, 0.4017, 0.4106], ["B", 0.1656, 0.5173, 0.4192], ["Al", 0.4441, 0.3524, 0.6767], ["B", 0.528, 0.2639, 0.5009], ["O", 0.4424, 0.3215, 0.2109], ["O", 0.264, 0.5589, 0.3844], ["O", 0.9468, 0.3449, 0.8935], ["O", 0.2592, 0.6761, 0.7463], ["B", 0.7476, 0.3714, 0.7262], ["O", 0.5761, 0.1596, 0.41], ["B", 0.7601, 0.8785, 0.3778], ["O", 0.2, 0.5922, 0.4602], ["B", 0.156, 0.7644, 0.8961], ["Al", 0.1551, 0.168, 0.6599], ["B", 0.0564, 0.2506, 0.5858], ["B", 0.636, 0.1221, 0.8281], ["O", 0.7539, 0.2278, 0.2171], ["B", 0.8111, 0.4767, 0.264], ["O", 0.9336, 0.3, 0.2997], ["O", 0.6094, 0.224, 0.8115], ["O", 0.0576, 0.6524, 0.7107], ["B", 0.948, 0.2934, 0.4389], ["O", 0.74, 0.1612, 0.8607], ["B", 0.8075, 0.1988, 0.3128], ["B", 0.1484, 0.9512, 0.5955], ["O", 0.111, 0.8154, 0.5887], ["B", 0.9827, 0.8608, 0.2422], ["O", 0.4446, 0.77, 0.6133], ["O", 0.5294, 0.5977, 0.3457], ["B", 0.5504, 0.1024, 0.5519], ["B", 0.9211, 0.0731, 0.7242], ["O", 0.5656, 0.9887, 0.2148], ["B", 0.6966, 0.8893, 0.6995], ["O", 0.5467, 0.7431, 0.545], ["B", 0.7125, 0.1969, 0.3994], ["B", 0.9592, 0.7933, 0.8699], ["O", 0.1392, 0.9968, 0.64], ["O", 0.5313, 0.8433, 0.294], ["O", 0.4052, 0.0389, 0.5598], ["B", 0.4334, 0.5637, 0.8728], ["O", 0.3077, 0.3306, 0.6359], ["O", 0.2061, 0.6117, 0.8256], ["O", 0.7499, 0.9393, 0.3367], ["B", 0.6589, 0.9385, 0.3052], ["O", 0.8394, 0.7894, 0.237], ["O", 0.5571, 0.989, 0.8115], ["B", 0.1231, 0.5897, 0.7311], ["O", 0.415, 0.5455, 0.5952], ["B", 0.0004, 0.4449, 0.2961], ["B", 0.1937, 0.0752, 0.2582], ["O", 0.4439, 0.6896, 0.2095], ["B", 0.6751, 0.0961, 0.2339], ["O", 0.6608, 0.7858, 0.4714], ["B", 0.9235, 0.6279, 0.7024], ["O", 0.0344, 0.1916, 0.6285], ["B", 0.8072, 0.2889, 0.8835], ["O", 0.8299, 0.0104, 0.4992], ["O", 0.7103, 0.5372, 0.3466], ["B", 0.7633, 0.9197, 0.4634], ["O", 0.1199, 0.5304, 0.3188], ["O", 0.3002, 0.199, 0.7051], ["O", 0.3124, 0.5414, 0.8857], ["O", 0.2689, 0.007, 0.2551], ["O", 0.03, 0.9333, 0.8832], ["O", 0.7266, 0.0796, 0.2805], ["O", 0.4853, 0.0313, 0.6583], ["O", 0.6715, 0.8591, 0.8327], ["Al", 0.5654, 0.9445, 0.624], ["O", 0.6078, 0.7492, 0.7031], ["O", 0.3932, 0.1383, 0.772], ["O", 0.7526, 0.7515, 0.3774], ["O", 0.2174, 0.9162, 0.4526], ["O", 0.5676, 0.5632, 0.5055], ["O", 0.84, 0.7317, 0.8463], ["O", 0.7942, 0.9628, 0.7353], ["O", 0.4719, 0.4311, 0.2844], ["O", 0.78, 0.5465, 0.2316], ["O", 0.0492, 0.0016, 0.2537], ["O", 0.2747, 0.7972, 0.2417], ["O", 0.6257, 0.0609, 0.5762], ["Al", 0.6894, 0.7123, 0.8228], ["O", 0.1817, 0.3724, 0.575], ["B", 0.0725, 0.7404, 0.5473], ["O", 0.7414, 0.3599, 0.8981], ["O", 0.608, 0.2145, 0.5207], ["O", 0.8051, 0.2351, 0.4344], ["B", 0.6456, 0.5188, 0.4818], ["B", 0.5634, 0.8683, 0.8161], ["B", 0.2343, 0.6073, 0.8717], ["B", 0.9043, 0.6382, 0.4858], ["B", 0.9483, 0.3203, 0.7351], ["O", 0.022, 0.7153, 0.8825], ["B", 0.2305, 0.5253, 0.3382], ["B", 0.6627, 0.6276, 0.3563], ["O", 0.5907, 0.3791, 0.4726], ["O", 0.5227, 0.2728, 0.6418], ["O", 0.019, 0.0476, 0.7028], ["O", 0.5245, 0.5095, 0.7018], ["B", 0.4355, 0.5052, 0.314], ["O", 0.8055, 0.4985, 0.7054], ["O", 0.5493, 0.5782, 0.8623], ["O", 0.5336, 0.295, 0.3527], ["O", 0.261, 0.2153, 0.2676], ["B", 0.5337, 0.2199, 0.7725], ["O", 0.6486, 0.6364, 0.7688], ["O", 0.191, 0.9635, 0.7351], ["O", 0.3492, 0.1212, 0.397], ["B", 0.4639, 0.685, 0.5849], ["O", 0.1535, 0.6923, 0.5274], ["H", 0.717, 0.2406, 0.1879], ["H", 0.3562, 0.6053, 0.2042], ["H", 0.523, 0.414, 0.2043], ["H", 0.5719, 0.6606, 0.2053], ["H", 0.2169, 0.9607, 0.8942], ["H", 0.6504, 0.3259, 0.8841], ["H", 0.9811, 0.9813, 0.8737], ["H", 0.9804, 0.4317, 0.9106]]}, "structure_after_r2scan": {"lattice_angstrom": [[11.0, 0.0, 0.0], [-5.5, 9.526, 0.0], [0.0, 0.0, 28.376]], "sites_fractional": [["Mo", 0.2498, 0.7355, 0.0523], ["S", 0.917, 0.4021, 0.9976], ["S", 0.9157, 0.4022, 0.1075], ["Mo", 0.4159, 0.0684, 0.0527], ["S", 0.0833, 0.736, 0.9974], ["S", 0.0832, 0.7354, 0.1073], ["Mo", 0.2496, 0.2356, 0.0526], ["S", 0.9171, 0.9027, 0.9971], ["S", 0.9158, 0.9014, 0.1073], ["Mo", 0.4169, 0.5693, 0.0519], ["S", 0.0831, 0.2354, 0.9975], ["S", 0.0826, 0.2345, 0.1078], ["Mo", 0.5831, 0.9025, 0.0519], ["S", 0.2485, 0.5675, 0.9977], ["S", 0.25, 0.5686, 0.1073], ["Mo", 0.5834, 0.4025, 0.0521], ["S", 0.2499, 0.0697, 0.9977], ["S", 0.2492, 0.0687, 0.1079], ["Mo", 0.7501, 0.7354, 0.0517], ["S", 0.4161, 0.4018, 0.997], ["S", 0.417, 0.4035, 0.1068], ["Mo", 0.9163, 0.0687, 0.0523], ["S", 0.5831, 0.7357, 0.9965], ["S", 0.5846, 0.7366, 0.1063], ["Mo", 0.7496, 0.2354, 0.0523], ["S", 0.4162, 0.9027, 0.9973], ["S", 0.4162, 0.9012, 0.1073], ["Mo", 0.9165, 0.5689, 0.0522], ["S", 0.5821, 0.2345, 0.9974], ["S", 0.5832, 0.2361, 0.1075], ["Mo", 0.0832, 0.9025, 0.0524], ["S", 0.7501, 0.5684, 0.9967], ["S", 0.7503, 0.5694, 0.1069], ["Mo", 0.0825, 0.4012, 0.0528], ["S", 0.7502, 0.0695, 0.997], ["S", 0.7493, 0.0683, 0.1073], ["O", 0.4034, 0.2117, 0.5168], ["B", 0.3431, 0.306, 0.2551], ["B", 0.4772, 0.1092, 0.65], ["O", 0.6577, 0.3593, 0.2937], ["B", 0.5375, 0.6651, 0.5016], ["B", 0.3341, 0.0949, 0.545], ["O", 0.2065, 0.0572, 0.5649], ["O", 0.9224, 0.7013, 0.6907], ["O", 0.7015, 0.1929, 0.3587], ["B", 0.882, 0.0909, 0.5168], ["B", 0.0797, 0.5958, 0.4875], ["B", 0.4493, 0.188, 0.39], ["B", 0.2846, 0.07, 0.7392], ["O", 0.6007, 0.2622, 0.7342], ["B", 0.3389, 0.6801, 0.7807], ["B", 0.7154, 0.6314, 0.2212], ["O", 0.2697, 0.9367, 0.8999], ["O", 0.0338, 0.7887, 0.2263], ["Al", 0.0489, 0.8729, 0.6955], ["O", 0.2597, 0.4796, 0.3107], ["B", 0.5987, 0.3877, 0.331], ["O", 0.7682, 0.9424, 0.419], ["B", 0.2504, 0.0199, 0.4357], ["B", 0.1773, 0.8614, 0.236], ["O", 0.5889, 0.5893, 0.2016], ["O", 0.2491, 0.7141, 0.902], ["Al", 0.4269, 0.8366, 0.2334], ["B", 0.2671, 0.3777, 0.6023], ["O", 0.9357, 0.2048, 0.487], ["O", 0.0655, 0.4057, 0.747], ["O", 0.4807, 0.7453, 0.7817], ["O", 0.7674, 0.628, 0.4726], ["O", 0.9488, 0.7259, 0.5279], ["O", 0.8124, 0.2614, 0.7409], ["O", 0.9252, 0.1074, 0.5621], ["O", 0.9625, 0.1659, 0.7452], ["O", 0.6734, 0.9295, 0.6613], ["B", 0.6063, 0.6017, 0.7207], ["O", 0.9607, 0.5849, 0.4668], ["O", 0.9028, 0.5153, 0.283], ["O", 0.9816, 0.344, 0.4191], ["B", 0.1114, 0.4589, 0.426], ["Al", 0.4223, 0.3185, 0.6771], ["B", 0.5456, 0.2646, 0.5092], ["O", 0.3924, 0.3068, 0.2116], ["O", 0.2093, 0.4971, 0.391], ["O", 0.9722, 0.344, 0.8854], ["O", 0.2664, 0.627, 0.7406], ["B", 0.7454, 0.3325, 0.7279], ["O", 0.5353, 0.1586, 0.4162], ["B", 0.724, 0.8728, 0.3771], ["O", 0.1486, 0.5378, 0.4662], ["B", 0.188, 0.7971, 0.8926], ["Al", 0.1331, 0.1382, 0.6668], ["B", 0.0244, 0.1984, 0.5928], ["B", 0.6504, 0.1077, 0.8264], ["O", 0.7419, 0.2446, 0.2205], ["B", 0.7688, 0.4666, 0.2682], ["O", 0.8958, 0.3045, 0.3059], ["O", 0.603, 0.1979, 0.8137], ["O", 0.0571, 0.6019, 0.7121], ["B", 0.8885, 0.2425, 0.4489], ["O", 0.7645, 0.1553, 0.8549], ["B", 0.7682, 0.2039, 0.3181], ["B", 0.1493, 0.948, 0.5968], ["O", 0.1192, 0.8157, 0.5874], ["B", 0.9508, 0.845, 0.2367], ["O", 0.4181, 0.732, 0.6133], ["O", 0.4874, 0.5929, 0.3435], ["B", 0.5436, 0.0772, 0.553], ["B", 0.9026, 0.0304, 0.7293], ["O", 0.5528, 0.0059, 0.2135], ["B", 0.6855, 0.8528, 0.6955], ["O", 0.48, 0.6971, 0.5379], ["B", 0.6672, 0.1818, 0.4051], ["B", 0.972, 0.7864, 0.864], ["O", 0.127, 0.9784, 0.642], ["O", 0.5018, 0.8458, 0.2898], ["O", 0.3992, 0.0228, 0.5594], ["B", 0.4595, 0.569, 0.8699], ["O", 0.2831, 0.2992, 0.6389], ["O", 0.2638, 0.6622, 0.822], ["O", 0.7045, 0.9455, 0.3413], ["B", 0.6219, 0.9435, 0.306], ["O", 0.8077, 0.7703, 0.2316], ["O", 0.5787, 0.975, 0.8088], ["B", 0.1244, 0.5427, 0.7337], ["O", 0.3756, 0.5051, 0.5926], ["B", 0.9605, 0.4497, 0.3065], ["B", 0.1543, 0.0609, 0.2572], ["O", 0.4367, 0.7041, 0.2036], ["B", 0.6555, 0.1117, 0.2355], ["O", 0.6009, 0.7594, 0.4654], ["B", 0.9267, 0.5857, 0.7035], ["O", 0.009, 0.1656, 0.6391], ["B", 0.8311, 0.2837, 0.8777], ["O", 0.788, 0.9569, 0.5028], ["O", 0.6618, 0.5232, 0.3473], ["B", 0.72, 0.8867, 0.4631], ["O", 0.0818, 0.5276, 0.3297], ["O", 0.2824, 0.1736, 0.7097], ["O", 0.3587, 0.5852, 0.8839], ["O", 0.2355, 0.9998, 0.2514], ["O", 0.0232, 0.9256, 0.8763], ["O", 0.6891, 0.0892, 0.2849], ["O", 0.459, 0.9893, 0.6576], ["O", 0.679, 0.8309, 0.831], ["Al", 0.5414, 0.9054, 0.6236], ["O", 0.6232, 0.7113, 0.6924], ["O", 0.3873, 0.1123, 0.773], ["O", 0.7166, 0.7471, 0.3707], ["O", 0.1935, 0.9305, 0.4661], ["O", 0.5317, 0.537, 0.4984], ["O", 0.8527, 0.7074, 0.8411], ["O", 0.7686, 0.9274, 0.7349], ["O", 0.4247, 0.4173, 0.2854], ["O", 0.7446, 0.5264, 0.2308], ["O", 0.0103, 0.9822, 0.2523], ["O", 0.256, 0.8019, 0.2311], ["O", 0.6085, 0.0215, 0.576], ["Al", 0.7005, 0.6864, 0.8184], ["O", 0.1447, 0.3185, 0.5773], ["B", 0.0684, 0.7377, 0.5474], ["O", 0.7636, 0.3515, 0.8936], ["O", 0.6131, 0.1979, 0.5262], ["O", 0.7475, 0.1829, 0.4409], ["B", 0.639, 0.5174, 0.4849], ["B", 0.587, 0.8547, 0.808], ["B", 0.288, 0.6573, 0.8682], ["B", 0.8928, 0.6461, 0.4882], ["B", 0.9444, 0.2794, 0.7437], ["O", 0.0543, 0.7287, 0.8765], ["B", 0.1839, 0.4998, 0.3443], ["B", 0.62, 0.6197, 0.3534], ["O", 0.6262, 0.3872, 0.4857], ["O", 0.4919, 0.2296, 0.6431], ["O", 0.9984, 0.0017, 0.7077], ["O", 0.522, 0.4712, 0.7028], ["B", 0.3898, 0.4945, 0.3138], ["O", 0.8035, 0.4596, 0.707], ["O", 0.5572, 0.5517, 0.8563], ["O", 0.4879, 0.2811, 0.355], ["O", 0.2162, 0.1987, 0.2699], ["B", 0.5289, 0.1882, 0.7736], ["O", 0.666, 0.6192, 0.7634], ["O", 0.1899, 0.9344, 0.734], ["O", 0.3071, 0.1141, 0.4022], ["B", 0.4211, 0.6439, 0.5817], ["O", 0.129, 0.6653, 0.5295], ["H", 0.7175, 0.2579, 0.189], ["H", 0.3549, 0.6387, 0.186], ["H", 0.4734, 0.3991, 0.2046], ["H", 0.5447, 0.65, 0.2014], ["H", 0.2166, 0.9838, 0.894], ["H", 0.6678, 0.3092, 0.8832], ["H", 0.9597, 0.9588, 0.8682], ["H", 0.0046, 0.4314, 0.902]]}, "definitions": "The barrier for holes is the channel's valence edge less the insulator's, and that for electrons is the insulator's conduction edge less the channel's. By our own rule, the glass's valence edge passes over one filled level for every 20 anions, which in oxides usually puts it 0.2 to 0.7 eV under the highest, and with nitrogen can put it further. Its conduction edge passes over up to as many empty levels that are spread over fewer than ten atoms.", "run_times": ["r²SCAN and HSE06 on the channel in our DFT code, 2 runs (3 to 12 atoms): 8 to 30 s each on 16 vCPUs (AMD EPYC, Intel Xeon).", "melt, quench and vibrations of the glass with PET-MAD, 6 runs (130 atoms): 1,109 to 1,446 s each on 4 vCPUs (Intel Xeon).", "r²SCAN relaxation of the glass in our DFT code, 6 runs (130 atoms): 233 to 2,054 s each on 16 vCPUs (AMD EPYC, Intel Xeon).", "levels of the glass in our DFT code, once with HSE06 and twice with dielectric-dependent PBE0, 6 runs (130 atoms): 219 to 491 s each on 16 vCPUs (AMD EPYC, Intel Xeon).", "melt and quench of the film with PET-MAD, 16 runs (157 atoms): 1,131 to 3,409 s each on 4 vCPUs (AMD EPYC, Intel Xeon).", "relaxation of the sheet on the film with PET-MAD and D3, 16 runs (193 atoms): 556 to 1,298 s each on 4 vCPUs (AMD EPYC).", "r²SCAN+rVV10 relaxation of the stack in our DFT code, 16 runs (193 atoms): 62 to 158 s each on 16 vCPUs (AMD EPYC, Intel Xeon)."]}